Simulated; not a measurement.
{"formula": "Sb2O5", "space_group": "Cmcm", "property": "orbital make-up of the electronic states", "method": {"name": "r²SCAN, with Löwdin's projections of the states", "program": "our DFT code", "known_error": "In our tests on 61 crystals, our DFT code and VASP agreed within 0.05 eV on a centre and 1 point on a share nine times in ten, but another choice of orbitals often changes a share by 10 to 60% of itself, and typically moves a centre by 0.1 eV, or by 0.3 for an early metal's d and 0.7 for a metal's p."}, "notes": ["Our DFT code projects the states on free atoms' orbitals, made orthogonal by Löwdin's method, and our own script averages over energy, so counts and shares are approximate.", "A shell's centre is the mean energy of the middle 80% of its filled states, over all its element's atoms, and its marks are the means around their 10% and 90% points. Its count includes its share of the bonds, so a formally empty shell has one too.", "What a shell has below the lowest energy that is counted, as in the 2s bands of N, O and F, is left out, so its count can be short.", "Energies are from the valence-band top, and states are counted down to −12 eV, or −17 for Sb 5s. A shell may have gaps between its marks, so its centre is a mean and needn't be a level. Weight in a distant band can pull a mark far out, and the centre too.", "The shares of the highest filled and the lowest empty state are means over any states that are degenerate with them. Those within 0.3 eV can differ, since a flatter band nearby can outweigh that state.", "The rest of the states lies in shells that aren't named, such as most elements' outer s, or in no orbital, as between the atoms.", "These states are calculated without spin–orbit coupling, which would split Sb 5p.", "The remaining notes are on the crystal's structure and ground state.", "The gap in r²SCAN is typically 20 to 30% too narrow, by our tests."], "caution": "The crystal's structure or ground state is in some doubt; see the notes after the results.", "values": {"filled_shells": {"Sb 5s": {"electrons_per_atom": 0.7, "centre_eV": -8.84, "lower_mark_eV": -10.5, "upper_mark_eV": -5.6}, "Sb 5p": {"electrons_per_atom": 1.1, "centre_eV": -5.24, "lower_mark_eV": -7.6, "upper_mark_eV": -3.0}, "O 2p": {"electrons_per_atom": 5.0, "centre_eV": -3.08, "lower_mark_eV": -7.0, "upper_mark_eV": -1.0}}, "shares_within_0.3_eV_of_the_valence_band_top_percent": {"O 2p": 96, "the rest": 4}, "shares_within_0.3_eV_of_the_conduction_band_bottom_percent": {"Sb 5s": 48, "O 2p": 30, "Sb 5p": 3, "the rest": 18}, "shares_of_the_highest_filled_state_percent": {"O 2p": 96, "the rest": 3}, "shares_of_the_lowest_empty_state_percent": {"Sb 5s": 50, "O 2p": 28, "Sb 5p": 2, "the rest": 19}}, "structure": {"cell": {"a": 3.934, "b": 10.079, "c": 9.686}, "sites": [["Sb", "8f", 0, 0.1349, 0.0648], ["O", "4c", 0, 0.2064, 0.25], ["O", "8f", 0, 0.0501, 0.6189], ["O", "8f", 0, 0.3164, 0.5367]], "relaxed_in": "r²SCAN", "starting_structure": "a calculated one from the Materials Project"}, "ground_state": {"method": "r²SCAN", "program": "our DFT code", "energy_above_hull_meV_per_atom": 88, "magnetic_order": "none"}, "notes_on_the_results": {"notes": ["The remaining notes are on the crystal's structure and ground state.", "The crystal lies 88 meV per atom above another structure of this formula, a measured one (COD 9011205) in space group C2/c."]}, "run_times": {"this_property": ["Our DFT code, r²SCAN single point with density of states (14 atoms, 147 k-points, 1,350-point k-mesh for the density of states): 16 s on 16 vCPUs (AMD EPYC)."]}}